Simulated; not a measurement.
{"material": "amorphous SiO₂/largely crystalline HfO₂ with an oxide layer of 50% La and 50% W, at 10.9×10¹⁴ cations/cm²", "family": "thinner and thicker dipole layers between amorphous silica and largely crystalline hafnia", "design": {"dopant": "W", "codopant": "La", "share": 50, "cations": 12}, "added_cations_1e14_per_cm2": {"La": 5.44, "W": 5.44}, "method": "Learned potentials made this structure. NEP89 quenched the two films, and PET-MAD relaxed them, and then, with every mass set to 25 u, melted the middle of the stack at 5000 K, held it at 3200 K for 4.5 ps, cooled it to 1400 K in 9 ps and then to 100 K, and relaxed it. r²SCAN at 500 eV (PAW, Γ point, dipole correction) then relaxed it for up to 12 steps, towards 0.12 eV/Å. Atoms tagged 0 stayed where the potentials put them, and those tagged 2 moved as one body. The undoped stacks' and crystalline oxides' values were calculated beforehand in the DFT code, with the same PAW files. A threshold shift is the vacuum step of a blank, which is the same stack with a layer of HfO₂, less this stack's. The blank's layer has as many cations as this one. What HSE06 adds to the blank is taken from a blank with eight. No cell was tested for whether bonds still join the silica to the hafnia.", "check_against_measurements": "At this dose the method failed its check. With La, Al and Y, mean shifts from the blank were 0.37 V off, where predicting no shift gives 0.29, though the three came out in the measured order. From the stack with no layer, which wasn't the check's zero, they were 0.20 V off. The measured values were interpolated or scaled from other doses, and the other elements and quantities are unchecked at this one. Measured with La alone, in other stacks: −55 mV for each 10¹⁴/cm² (Suarez-Segovia et al., IEEE Electron Device Letters), and −0.35 V from a cap of unknown dose (Sato et al., VLSI Symposium 2008). No measured shift was compared for W.", "limits": "There is no silicon channel, gate metal or fixed charge, and the layer was put at the interface by hand. The potentials have no explicit long-range electrostatics. PET-MAD's energies favour large dipoles more than r²SCAN's do, so it probably exaggerates differences between layers. The slab's free faces can set its gap. The melt's height is fixed by an assumed volume for each oxide, which the added thickness mostly repeats.", "note": "This is one small glass. Its step scatters from glass to glass by 0.6 to 1.2 V, depending on the layer, so only the mean of many is a prediction. A state's shares are as the DFT code divides it among the atoms, and another division would give other shares.", "zero_of_the_shifts": "The blank only adds HfO₂ to HfO₂, which should shift nothing, yet its vacuum step lies 0.41 ± 0.05 V from that of the stack with no layer, for an unknown cause. So the zero of these shifts is unsure by about that much, and those from the blank were mostly more negative than the measured ones.", "threshold_shift_of_all_cells_V": {"mean": -0.725, "standard_error": 0.071, "cells": 125, "mean_from_the_stack_with_no_layer": -0.318}, "r2SCAN": {"vacuum_step_hafnia_less_silica_eV": 0.048, "slab_gap_eV": 2.943, "highest_filled_state_shares": {"Si": 0.0, "O": 0.95, "Hf": 0.04, "La": 0.01, "W": 0.0}, "lowest_empty_state_shares": {"Si": 0.01, "O": 0.39, "Hf": 0.0, "La": 0.09, "W": 0.51}, "threshold_shift_V": -2.298, "largest_force_left_eV_per_angstrom": 0.12, "dopants": {"La": {"effective_coordination_number": 5.69, "oxygen_bond_angstrom": 2.438, "share_of_its_oxygens_on_Si": 0.06, "share_of_its_oxygens_on_Hf": 0.5}, "W": {"effective_coordination_number": 4.11, "oxygen_bond_angstrom": 1.8, "share_of_its_oxygens_on_Si": 0.04, "share_of_its_oxygens_on_Hf": 0.2}}, "Si_O_Si_bridges": 47, "oxygens_on_one_Si": 2, "O_O_bonds": 0}, "structure_from_the_learned_potentials": {"cell_angstrom": [10.5, 10.5, 32.0], "elements": "Si O O O O Si Si O O O Si O Si O O Si Si O Si Si O O O O O O O Si O O Si O O O O O O O Si O Si Si O O Si O Si O O O O Si O O O O Si O O O Si O O Si O O Si O O Si Si Si O Hf Hf O O O O O O O O Hf O Hf O O O O O Hf O Hf O Hf O O O O O Hf Hf O O Hf Hf O O O O O Hf Hf O O O O Hf Hf O O O O Hf Hf O O O O Hf Hf O O Hf Hf O Hf Hf O O O Hf O La O O O O La O W La O O W La La O O O O O W W O W O O O O O La O O O O O O O O W O", "tags": "000001011011011100101010101100101100001101100101011011011110000110100100221222121111112221212121122121112212111222111122122112111222222112212211111111111111111111111111111111111111111", "positions_angstrom": [[2.89, 8.423, 5.837], [7.888, 6.806, 6.185], [8.286, 2.009, 7.163], [9.665, 8.575, 5.689], [4.387, 8.602, 5.261], [9.501, 1.479, 12.382], [6.776, 9.222, 8.718], [4.214, 3.358, 9.847], [0.49, 4.644, 12.879], [8.072, 8.752, 7.854], [0.478, 9.469, 12.189], [9.033, 4.404, 10.753], [1.938, 3.24, 6.904], [7.244, 10.396, 9.702], [8.783, 5.793, 12.944], [8.384, 5.661, 9.898], [1.843, 8.073, 8.378], [3.144, 2.26, 6.424], [8.724, 7.252, 12.146], [1.388, 6.0, 6.379], [6.251, 2.03, 10.604], [4.971, 0.527, 5.672], [0.359, 0.882, 17.833], [1.742, 9.541, 5.479], [6.78, 5.826, 10.398], [8.966, 5.626, 8.373], [9.07, 6.983, 10.577], [9.475, 4.419, 12.314], [0.643, 9.047, 7.837], [0.4, 2.81, 6.6], [0.588, 1.016, 10.043], [2.182, 4.626, 6.141], [2.033, 8.807, 12.341], [9.128, 2.97, 13.078], [7.006, 9.18, 5.426], [5.868, 2.868, 6.116], [1.496, 6.551, 7.91], [10.315, 5.756, 6.081], [2.821, 7.628, 11.428], [6.093, 8.111, 9.647], [8.16, 8.385, 6.26], [6.763, 0.572, 11.116], [8.1, 0.789, 12.032], [10.125, 0.452, 6.209], [8.85, 5.644, 6.75], [2.166, 1.443, 9.999], [0.329, 9.528, 6.299], [2.335, 7.97, 9.924], [4.987, 1.571, 8.175], [10.342, 1.989, 11.106], [2.355, 6.218, 12.026], [9.874, 1.693, 7.181], [0.431, 9.996, 10.633], [5.677, 10.238, 11.923], [2.157, 7.042, 5.401], [4.514, 7.501, 11.587], [6.082, 7.242, 10.97], [2.026, 3.84, 11.052], [9.86, 8.326, 12.587], [5.635, 9.435, 7.591], [4.702, 1.822, 6.583], [6.578, 3.609, 8.477], [3.113, 8.473, 7.454], [2.053, 4.679, 12.404], [1.528, 7.611, 17.26], [1.97, 3.516, 8.489], [2.642, 3.009, 9.845], [10.328, 1.296, 8.666], [8.047, 4.34, 6.286], [5.544, 2.632, 9.293], [7.188, 3.207, 7.008], [5.518, 9.542, 5.978], [3.476, 2.123, 24.911], [10.475, 0.652, 26.304], [0.212, 2.36, 19.25], [6.971, 2.122, 24.915], [5.22, 4.61, 26.681], [5.226, 7.051, 26.732], [5.346, 8.701, 23.052], [5.227, 9.859, 26.677], [10.1, 0.908, 20.663], [1.311, 5.497, 19.196], [8.542, 8.648, 23.105], [3.422, 10.182, 22.502], [7.044, 8.835, 20.967], [0.087, 4.587, 22.615], [10.472, 4.65, 24.724], [10.47, 7.374, 24.919], [10.48, 9.901, 24.72], [10.193, 8.905, 21.111], [1.728, 9.856, 26.675], [3.327, 4.92, 22.634], [3.472, 4.651, 24.725], [5.191, 2.258, 21.421], [10.473, 2.125, 24.918], [6.956, 4.883, 22.586], [8.98, 5.921, 22.519], [3.473, 7.371, 24.921], [8.721, 4.61, 26.679], [3.707, 8.747, 21.049], [6.977, 7.37, 24.912], [5.249, 7.451, 21.434], [8.636, 7.541, 21.421], [3.549, 3.591, 21.225], [1.727, 1.798, 26.727], [3.476, 0.652, 26.302], [6.94, 10.135, 22.628], [8.719, 7.054, 26.739], [3.478, 7.283, 14.996], [5.882, 1.461, 17.187], [8.654, 3.468, 23.058], [3.479, 9.896, 24.72], [6.974, 5.904, 26.308], [8.722, 3.24, 25.206], [1.562, 5.911, 22.166], [10.374, 3.771, 17.8], [3.95, 0.851, 20.67], [10.27, 3.484, 20.953], [6.972, 0.654, 26.306], [8.723, 8.49, 25.203], [6.612, 0.374, 14.664], [1.721, 4.606, 26.68], [8.727, 9.863, 26.672], [1.609, 5.376, 15.634], [8.581, 2.195, 21.403], [1.722, 8.487, 25.203], [6.207, 8.068, 15.378], [1.727, 8.798, 23.004], [5.315, 3.505, 23.084], [5.221, 1.803, 26.734], [5.222, 3.242, 25.206], [5.226, 8.488, 25.205], [1.717, 7.049, 26.733], [6.974, 9.9, 24.723], [10.468, 5.902, 26.309], [3.268, 4.428, 19.357], [1.781, 0.775, 22.43], [1.724, 3.24, 25.204], [3.47, 5.902, 26.311], [5.117, 6.019, 22.841], [8.721, 1.803, 26.733], [6.974, 4.648, 24.724], [0.129, 10.239, 22.573], [8.735, 0.731, 22.821], [1.736, 7.679, 20.535], [6.931, 6.323, 21.077], [3.227, 2.406, 16.384], [3.043, 3.997, 13.489], [7.898, 2.89, 15.885], [3.664, 1.0, 18.491], [5.199, 2.866, 14.737], [2.718, 6.544, 16.411], [10.195, 3.995, 15.568], [9.614, 6.033, 16.862], [6.914, 3.541, 21.041], [5.988, 7.713, 17.114], [8.521, 10.162, 19.162], [6.959, 3.714, 18.439], [7.123, 7.71, 12.183], [8.535, 2.102, 19.131], [10.479, 0.303, 13.045], [6.752, 8.999, 18.078], [2.167, 2.736, 19.067], [6.434, 1.889, 15.551], [0.94, 9.659, 17.383], [1.217, 2.399, 14.616], [10.042, 5.663, 18.541], [9.731, 9.087, 17.372], [9.715, 7.196, 19.526], [4.25, 7.89, 17.449], [4.865, 3.123, 19.144], [6.511, 6.075, 17.562], [4.875, 9.333, 13.81], [1.88, 9.996, 15.955], [1.752, 3.587, 23.182], [5.19, 0.788, 22.882], [6.923, 0.992, 20.987], [8.657, 4.926, 19.348], [3.6, 5.344, 17.49], [1.991, 9.61, 18.877], [3.501, 0.881, 13.966], [2.993, 2.43, 14.649], [3.802, 6.096, 20.546]]}, "structure_after_r2SCAN": {"cell_angstrom": [10.5, 10.5, 32.0], "elements": "Si O O O O Si Si O O O Si O Si O O Si Si O Si Si O O O O O O O Si O O Si O O O O O O O Si O Si Si O O Si O Si O O O O Si O O O O Si O O O Si O O Si O O Si O O Si Si Si O Hf Hf O O O O O O O O Hf O Hf O O O O O Hf O Hf O Hf O O O O O Hf Hf O O Hf Hf O O O O O Hf Hf O O O O Hf Hf O O O O Hf Hf O O O O Hf Hf O O Hf Hf O Hf Hf O O O Hf O La O O O O La O W La O O W La La O O O O O W W O W O O O O O La O O O O O O O O W O", "tags": "000001011011011100101010101100101100001101100101011011011110000110100100221222121111112221212121122121112212111222111122122112111222222112212211111111111111111111111111111111111111111", "positions_angstrom": [[2.89, 8.423, 5.837], [7.888, 6.806, 6.185], [8.286, 2.009, 7.163], [9.665, 8.575, 5.689], [4.387, 8.602, 5.261], [9.496, 1.547, 12.389], [6.776, 9.222, 8.718], [4.216, 3.368, 9.84], [0.444, 4.745, 12.795], [8.072, 8.752, 7.854], [0.464, 9.547, 12.198], [8.976, 4.436, 10.745], [1.938, 3.24, 6.904], [7.253, 10.416, 9.672], [8.756, 5.853, 12.944], [8.358, 5.701, 9.896], [1.843, 8.073, 8.378], [3.144, 2.26, 6.424], [8.72, 7.312, 12.131], [1.388, 6.0, 6.379], [6.276, 2.06, 10.588], [4.971, 0.527, 5.672], [0.533, 1.521, 17.902], [1.742, 9.541, 5.479], [6.761, 5.874, 10.391], [8.966, 5.626, 8.373], [9.075, 7.01, 10.567], [9.423, 4.464, 12.3], [0.643, 9.047, 7.837], [0.4, 2.81, 6.6], [0.574, 1.065, 10.062], [2.182, 4.626, 6.141], [2.032, 8.944, 12.322], [9.09, 3.029, 13.059], [7.006, 9.18, 5.426], [5.868, 2.868, 6.116], [1.496, 6.551, 7.91], [10.315, 5.756, 6.081], [2.822, 7.762, 11.42], [6.084, 8.133, 9.643], [8.16, 8.385, 6.26], [6.794, 0.602, 11.089], [8.133, 0.807, 11.988], [10.125, 0.452, 6.209], [8.85, 5.644, 6.75], [2.154, 1.493, 10.039], [0.329, 9.528, 6.299], [2.335, 8.077, 9.907], [4.987, 1.571, 8.175], [10.335, 2.06, 11.104], [2.224, 6.385, 11.94], [9.874, 1.693, 7.181], [0.384, 10.053, 10.638], [5.685, 10.288, 11.879], [2.157, 7.042, 5.401], [4.489, 7.539, 11.545], [6.058, 7.291, 10.984], [2.042, 3.952, 11.018], [9.859, 8.381, 12.575], [5.635, 9.435, 7.591], [4.702, 1.822, 6.583], [6.578, 3.609, 8.477], [3.113, 8.473, 7.454], [1.997, 4.852, 12.33], [1.636, 8.254, 17.051], [1.97, 3.516, 8.489], [2.64, 3.049, 9.862], [10.328, 1.296, 8.666], [8.047, 4.34, 6.286], [5.542, 2.638, 9.293], [7.188, 3.207, 7.008], [5.518, 9.542, 5.978], [3.533, 2.892, 24.897], [10.532, 1.421, 26.29], [0.29, 3.078, 19.255], [7.028, 2.891, 24.902], [5.277, 5.379, 26.667], [5.283, 7.82, 26.718], [5.417, 9.462, 23.029], [5.284, 10.628, 26.663], [10.179, 1.675, 20.682], [1.389, 6.202, 19.133], [8.622, 9.41, 23.082], [3.469, 10.944, 22.51], [7.131, 9.604, 20.937], [0.147, 5.334, 22.603], [10.529, 5.419, 24.71], [10.527, 8.143, 24.905], [10.538, 10.67, 24.706], [10.227, 9.683, 21.044], [1.785, 10.625, 26.661], [3.385, 5.668, 22.634], [3.53, 5.42, 24.712], [5.254, 3.023, 21.427], [10.53, 2.894, 24.904], [7.016, 5.645, 22.574], [9.051, 6.673, 22.498], [3.531, 8.14, 24.908], [8.778, 5.379, 26.666], [3.756, 9.503, 21.056], [7.035, 8.139, 24.899], [5.302, 8.208, 21.414], [8.702, 8.29, 21.414], [3.622, 4.36, 21.205], [1.785, 2.567, 26.714], [3.533, 1.421, 26.288], [6.992, 10.897, 22.615], [8.776, 7.823, 26.725], [3.61, 7.821, 14.829], [5.929, 2.093, 17.145], [8.718, 4.227, 23.036], [3.537, 10.665, 24.707], [7.031, 6.673, 26.294], [8.779, 4.009, 25.192], [1.625, 6.652, 22.144], [10.437, 4.448, 17.755], [3.98, 1.616, 20.711], [10.326, 4.252, 20.912], [7.03, 1.423, 26.293], [8.78, 9.259, 25.19], [6.609, 1.032, 14.581], [1.778, 5.375, 26.666], [8.784, 10.632, 26.658], [1.682, 5.957, 15.495], [8.643, 2.954, 21.4], [1.78, 9.256, 25.19], [6.445, 8.686, 15.294], [1.764, 9.551, 22.962], [5.371, 4.278, 23.067], [5.278, 2.572, 26.72], [5.28, 4.011, 25.192], [5.284, 9.257, 25.191], [1.774, 7.818, 26.72], [7.031, 10.669, 24.709], [10.526, 6.671, 26.296], [3.332, 5.166, 19.34], [1.824, 1.532, 22.453], [1.781, 4.009, 25.19], [3.528, 6.671, 26.297], [5.159, 6.786, 22.814], [8.778, 2.572, 26.719], [7.032, 5.416, 24.711], [0.175, 10.987, 22.561], [8.783, 1.497, 22.811], [1.8, 8.414, 20.549], [6.998, 7.086, 21.086], [3.253, 2.904, 16.414], [3.03, 4.332, 13.442], [7.871, 3.609, 15.792], [3.71, 1.7, 18.54], [5.137, 3.462, 14.742], [2.789, 7.132, 16.259], [10.199, 4.64, 15.556], [9.702, 6.705, 16.802], [6.979, 4.303, 21.024], [6.148, 8.326, 17.023], [8.608, 10.87, 19.189], [7.018, 4.364, 18.404], [7.131, 7.769, 12.151], [8.624, 2.787, 19.091], [10.483, 0.383, 13.052], [6.93, 9.554, 18.042], [2.235, 3.472, 19.077], [6.437, 2.533, 15.496], [1.026, 10.313, 17.32], [1.19, 2.862, 14.691], [10.115, 6.367, 18.498], [9.829, 9.739, 17.387], [9.813, 7.86, 19.535], [4.402, 8.57, 17.235], [4.923, 3.846, 19.125], [6.599, 6.661, 17.444], [4.877, 9.796, 13.909], [1.804, 10.653, 15.8], [1.811, 4.344, 23.16], [5.254, 1.558, 22.883], [6.98, 1.755, 20.973], [8.703, 5.63, 19.258], [3.653, 6.014, 17.414], [2.188, 10.173, 18.728], [3.526, 1.337, 13.972], [2.962, 2.856, 14.685], [3.875, 6.862, 20.475]]}, "run_times": ["melt and quench of 2 cells with the learned potential PET-MAD, 64 runs (183 atoms): 2,870 to 6,989 s each on 4 vCPUs (AMD EPYC, Intel Xeon).", "r²SCAN relaxation, 127 runs (183 atoms): 169 to 1,057 s each on 16 vCPUs (AMD EPYC, Intel Xeon).", "HSE06 single point, 3 runs (183 atoms): 567 to 1,254 s each on 16 vCPUs (AMD EPYC, Intel Xeon)."]}